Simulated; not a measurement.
{"formula": "Mn2Ge2O7", "space_group": "C2/m", "property": "band gap and magnetic moments under pressure", "method": {"name": "r²SCAN+U (U = 1.7 eV on Mn), from cells of slightly less and more volume with the shape and atoms relaxed, at 0 K", "program": "dft", "known_error": "In our tests of r²SCAN on nine mostly stiff crystals without moments, the gap's dE/d ln V was on average 1.0 eV from the measured one and its dE/dP 7 meV per GPa, though a soft crystal's error per GPa can be many times that, and those tests say nothing of a magnet's slopes."}, "notes": ["The remaining notes are on the crystal's structure and ground state.", "In our tests on oxides, the gap in r²SCAN with a U missed measured ones by 0.5 eV on average, and was about as often too wide as too narrow.", "r²SCAN+U can choose the wrong magnetic order, or give one to a crystal that really has none."], "caution": "Some of these results are doubtful; see the notes after them.", "structure": {"cell": {"a": 6.067, "b": 8.733, "c": 4.898, "beta": 97.07}, "sites": [["Mn", "4g", 0, 0.3116, 0], ["Ge", "4i", 0.2601, 0, 0.3957], ["O", "2c", 0, 0, 0.5], ["O", "4i", 0.4223, 0, 0.7294], ["O", "8j", 0.2479, 0.1747, 0.2051]], "relaxed_in": "r²SCAN+U (U = 1.7 eV on Mn)", "starting_structure": "a calculated one from the Open Quantum Materials Database"}, "values": {"gap_slope_with_pressure_meV_per_GPa": 7.4, "gap_slope_with_log_volume_eV": -0.95, "least_direct_gap_slope_with_log_volume_eV": -0.57, "log_moment_slope_with_log_volume": 0.21, "hydrostatic_bulk_modulus_GPa": 128}, "ground_state": {"method": "r²SCAN+U", "program": "dft", "energy_above_hull_meV_per_atom": 85, "band_gap_eV": 0.51, "magnetic_order": "antiferromagnetic", "kind_of_order_is_decided_in_this_method": false}, "notes_on_the_results": {"notes": ["With 2% less and more volume (steps of 0.02 in ln V), and the shape and atoms relaxed, in the same magnetic order, the pressure changes by +2.62 and −2.51 GPa, which is a bulk modulus of 128 GPa. Each 1% of volume changes a by 0.09%, b by 0.65% and c by 0.29%, and the angles too.", "The r²SCAN+U gap changes by +22 meV when squeezed and by −16 meV when stretched, so dE/d ln V is −0.95 eV and dE/dP is 7.4 meV per GPa.", "The least direct gap changes by +14 meV when squeezed and by −9 meV when stretched, so its dE/d ln V is −0.57 eV and its dE/dP is 4.5 meV per GPa.", "The integral of the spin density's size, which is 0.77 μB per atom, changes by −0.39% when squeezed and by +0.43% when stretched, so d ln m/d ln V is 0.21.", "In this method a strain lowers the structure's energy, so it is mechanically unstable, and these results are for it with its symmetry kept.", "A slope of under 1 eV in the volume is within the method's error, so even its sign is unsure.", "The remaining notes are on the crystal's structure and ground state.", "The magnetic order is undecided, since the lowest states are too close to rank with confidence.", "The gap depends on the order: in r²SCAN+U and on the same k-points, another state, with a net moment of 8.0 μB per formula unit, has a gap that is 0.12 eV narrower."]}, "run_times": {"this_property": ["r²SCAN+U relaxation in a fixed cell, 9 runs (22 atoms, 147 k-points, spin-polarised): from 20 s (2 steps) to 2.6 min (6 steps) on 16 vCPUs, summing to 7.3 min.", "r²SCAN+U single point with band energies, 3 runs (22 atoms, 147 k-points, bands at 59 k-points, spin-polarised): 13 to 29 s each on 16 vCPUs, summing to 62 s.", "Together these used 2.2 vCPU-hours."]}}